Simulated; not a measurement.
{"series": "recombinative desorption, as the reaction changes (crystal: Si; face: (001)-2×1; cover of the other sites: H; site: the two atoms of one dimer; a guest atom: with one C atom just under the site)", "what_changes": "the reaction", "about": "These values are gathered from the members' own records, and the series may have further members that aren't given here. A pair of members is compared in the methods that have both. The methods disagree on it if two put it in opposite orders, each by more than any stated margin, and it's otherwise too close to tell if one is within that margin. Signs are counted likewise. A percentage is null where the mean size is within the margin. Agreement between methods doesn't show that they're right.", "quantities": [{"quantity": "the largest rise on the whole way from the reactants to the products, any desorption included, in eV", "methods_and_checks": ["Plane-wave PAW DFT on slabs in the DFT code, with no zero-point terms. A learned potential proposed the structures, r²SCAN+rVV10 converged them, and any other method is a single point on those. This sort of step missed our check against measurements. Against 6 measured barriers to the desorption of H₂ from Si, Ge and diamond, and of HCl and HBr from Ge, with zero-point terms added and the lowest of our mechanisms for each, r²SCAN+rVV10 was off by 0.33 eV on average (15% of their mean size), and too high in 4. On the same structures the error was 0.34 eV (15%) in HSE06-D3(BJ), 0.43 eV (19%) in rev-vdW-DF2, 0.49 eV (21%) in RPBE. Of 8 differences over 0.3 eV between those cases, r²SCAN+rVV10 had the right sign in 8, and was off by 0.63 eV (39%) on average. Most of the references rest on desorption peaks with an assumed prefactor, and are uncertain by about 15%. The largest misses, on diamond, are each for one mechanism. RPBE has no dispersion term, so can put a state that dispersion binds, as it does a large adsorbed molecule, far too high. The methods' agreement is therefore also counted without it. A value “on a cluster” is a hybrid's on the slab, corrected to the named method on a cluster that is cut from it, and so isn't independent of that hybrid's."], "members": [{"member": "Cl* + H* → HCl(g), at the two atoms of one dimer (Si–Cl and Si–H)", "note": "No saddle was found.", "r²SCAN+rVV10": 3.16, "CCSD(T) on a cluster": 3.14, "HSE06-D3(BJ)": 3.16, "rev-vdW-DF2": 2.9, "RPBE": 2.49, "ωB97M-V on a cluster": 3.24}, {"member": "H* + H* → H₂(g), at the two atoms of one dimer (Si–H and Si–H)", "r²SCAN+rVV10": 2.66, "CCSD(T) on a cluster": 2.86, "HSE06-D3(BJ)": 2.62, "rev-vdW-DF2": 2.49, "RPBE": 2.5, "ωB97M-V on a cluster": 2.84}], "agreement": {"margin": 0.03, "all methods but CCSD(T) on a cluster and RPBE and ωB97M-V on a cluster": {"on_each_member's_sign": {"agree": 2, "disagree": 0}, "on_each_pair's_order": {"agree": 1, "disagree": 0}}, "all methods": {"on_each_member's_sign": {"agree": 2, "disagree": 0}, "on_each_pair's_order": {"agree": 0, "disagree": 0, "too_close_to_tell": 1}}, "HSE06-D3(BJ) against r²SCAN+rVV10": {"on_each_member's_sign": {"agree": 2, "disagree": 0}, "on_each_pair's_order": {"agree": 1, "disagree": 0}, "mean_difference": -0.02, "mean_absolute_difference_as_percent_of_the_mean_size": 0.7, "mean_absolute_difference_in_changes_between_members_as_percent_of_their_mean_size": 8.0}, "rev-vdW-DF2 against r²SCAN+rVV10": {"on_each_member's_sign": {"agree": 2, "disagree": 0}, "on_each_pair's_order": {"agree": 1, "disagree": 0}, "mean_difference": -0.215, "mean_absolute_difference_as_percent_of_the_mean_size": 7.4, "mean_absolute_difference_in_changes_between_members_as_percent_of_their_mean_size": 18.0}, "CCSD(T) on a cluster against r²SCAN+rVV10": {"on_each_member's_sign": {"agree": 2, "disagree": 0}, "on_each_pair's_order": {"agree": 1, "disagree": 0}, "mean_difference": 0.09, "mean_absolute_difference_as_percent_of_the_mean_size": 3.8, "mean_absolute_difference_in_changes_between_members_as_percent_of_their_mean_size": 44.0}, "RPBE against r²SCAN+rVV10": {"on_each_member's_sign": {"agree": 2, "disagree": 0}, "on_each_pair's_order": {"agree": 0, "disagree": 0, "too_close_to_tell": 1}, "mean_difference": -0.415, "mean_absolute_difference_as_percent_of_the_mean_size": 14.3, "mean_absolute_difference_in_changes_between_members_as_percent_of_their_mean_size": 102.0}, "ωB97M-V on a cluster against r²SCAN+rVV10": {"on_each_member's_sign": {"agree": 2, "disagree": 0}, "on_each_pair's_order": {"agree": 1, "disagree": 0}, "mean_difference": 0.13, "mean_absolute_difference_as_percent_of_the_mean_size": 4.5, "mean_absolute_difference_in_changes_between_members_as_percent_of_their_mean_size": 20.0}}}, {"quantity": "the reaction energy, in eV", "methods_and_checks": ["Plane-wave PAW DFT on slabs in the DFT code, with no zero-point terms. A learned potential proposed the structures, r²SCAN+rVV10 converged them, and any other method is a single point on those. This sort of step missed our check against measurements. Against 6 measured barriers to the desorption of H₂ from Si, Ge and diamond, and of HCl and HBr from Ge, with zero-point terms added and the lowest of our mechanisms for each, r²SCAN+rVV10 was off by 0.33 eV on average (15% of their mean size), and too high in 4. On the same structures the error was 0.34 eV (15%) in HSE06-D3(BJ), 0.43 eV (19%) in rev-vdW-DF2, 0.49 eV (21%) in RPBE. Of 8 differences over 0.3 eV between those cases, r²SCAN+rVV10 had the right sign in 8, and was off by 0.63 eV (39%) on average. Most of the references rest on desorption peaks with an assumed prefactor, and are uncertain by about 15%. The largest misses, on diamond, are each for one mechanism. RPBE has no dispersion term, so can put a state that dispersion binds, as it does a large adsorbed molecule, far too high. The methods' agreement is therefore also counted without it. A value “on a cluster” is a hybrid's on the slab, corrected to the named method on a cluster that is cut from it, and so isn't independent of that hybrid's."], "members": [{"member": "Cl* + H* → HCl(g), at the two atoms of one dimer (Si–Cl and Si–H)", "r²SCAN+rVV10": 3.16, "CCSD(T) on a cluster": 3.14, "HSE06-D3(BJ)": 3.16, "rev-vdW-DF2": 2.9, "RPBE": 2.49, "ωB97M-V on a cluster": 3.24}, {"member": "H* + H* → H₂(g), at the two atoms of one dimer (Si–H and Si–H)", "r²SCAN+rVV10": 2.26, "CCSD(T) on a cluster": 2.28, "HSE06-D3(BJ)": 2.28, "rev-vdW-DF2": 2.01, "RPBE": 1.85, "ωB97M-V on a cluster": 2.36}], "agreement": {"margin": 0.03, "all methods but CCSD(T) on a cluster and RPBE and ωB97M-V on a cluster": {"on_each_member's_sign": {"agree": 2, "disagree": 0}, "on_each_pair's_order": {"agree": 1, "disagree": 0}}, "all methods": {"on_each_member's_sign": {"agree": 2, "disagree": 0}, "on_each_pair's_order": {"agree": 1, "disagree": 0}}, "HSE06-D3(BJ) against r²SCAN+rVV10": {"on_each_member's_sign": {"agree": 2, "disagree": 0}, "on_each_pair's_order": {"agree": 1, "disagree": 0}, "mean_difference": 0.01, "mean_absolute_difference_as_percent_of_the_mean_size": 0.4, "mean_absolute_difference_in_changes_between_members_as_percent_of_their_mean_size": 2.2}, "rev-vdW-DF2 against r²SCAN+rVV10": {"on_each_member's_sign": {"agree": 2, "disagree": 0}, "on_each_pair's_order": {"agree": 1, "disagree": 0}, "mean_difference": -0.255, "mean_absolute_difference_as_percent_of_the_mean_size": 9.4, "mean_absolute_difference_in_changes_between_members_as_percent_of_their_mean_size": 1.1}, "CCSD(T) on a cluster against r²SCAN+rVV10": {"on_each_member's_sign": {"agree": 2, "disagree": 0}, "on_each_pair's_order": {"agree": 1, "disagree": 0}, "mean_difference": 0.0, "mean_absolute_difference_as_percent_of_the_mean_size": 0.7, "mean_absolute_difference_in_changes_between_members_as_percent_of_their_mean_size": 4.4}, "RPBE against r²SCAN+rVV10": {"on_each_member's_sign": {"agree": 2, "disagree": 0}, "on_each_pair's_order": {"agree": 1, "disagree": 0}, "mean_difference": -0.54, "mean_absolute_difference_as_percent_of_the_mean_size": 19.9, "mean_absolute_difference_in_changes_between_members_as_percent_of_their_mean_size": 28.9}, "ωB97M-V on a cluster against r²SCAN+rVV10": {"on_each_member's_sign": {"agree": 2, "disagree": 0}, "on_each_pair's_order": {"agree": 1, "disagree": 0}, "mean_difference": 0.09, "mean_absolute_difference_as_percent_of_the_mean_size": 3.3, "mean_absolute_difference_in_changes_between_members_as_percent_of_their_mean_size": 2.2}}}]}